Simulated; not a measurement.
{"formula": "LiNbO3", "space_group": "R3c", "property": "relaxed structure and ground state", "method": {"name": "rev-vdW-DF2", "program": "VASP 6.6.1", "in_general": "The crystal is relaxed with density functional theory in VASP, a plane-wave PAW code, using rev-vdW-DF2, a nonlocal van der Waals functional, with spin. DFT starts from a learned potential's guess (PET-MAD or PET-OMat) where that lies near the starting structure, and from the starting structure too where the guess goes far. A few collinear magnetic orders are tried wherever a moment survives, and the relaxation keeps the starting symmetry unless such an order lowers it. All this is at 0 K, for perfectly ordered crystals, without zero-point energy, spin–orbit coupling or a Hubbard U. VASP gives the energies, forces and stresses, and our own optimiser moves the atoms and the cell, with the stress corrected for the finite cutoff."}, "structure": {"cell": {"a": 5.149, "c": 13.912}, "sites": [["Li", "6a", 0, 0, 0], ["Nb", "6a", 0, 0, 0.2187], ["O", "18b", 0.0437, 0.3434, 0.2826]], "relaxed_in": "rev-vdW-DF2", "starting_structure": "a measured one from the Crystallography Open Database", "before_relaxation": {"space_group": "R3c", "cell": {"a": 5.151, "c": 13.865}, "sites": [["Li", "6a", 0, 0, 0], ["Nb", "6a", 0, 0, 0.2171], ["O", "18b", 0.0478, 0.3428, 0.2812]]}}, "values": {"volume_Å3_per_atom": 10.65, "density_g_per_cm3": 4.61, "formation_energy_eV_per_atom": -2.73, "band_gap_eV": 3.49, "least_direct_gap_eV": 3.54, "magnetic_order": "none"}, "measured": ["Measured at 300 K: a = 5.151 Å and c = 13.865 Å (Boysen and Altorfer, Acta Crystallographica B, 1994; COD 2101175). The relaxed volume is 0.3% larger. In the measured cell, the relaxed fractional coordinates put every atom within 0.03 Å of its measured place."], "notes_on_the_results": {"notes": ["Relaxed LiNbO₃: space group R3c, 10 atoms in the primitive cell, 10.65 Å³ per atom, 4.61 g/cm³", "Neighbours: Li has 6 O (3 at 2.04 and 3 at 2.26 Å) [LiO₆ octahedron, uneven bonds, angles 75 to 109°]. Nb has 6 O (3 at 1.89 and 3 at 2.13 Å) [NbO₆ octahedron, uneven bonds, angles 80 to 100°]. O has 2 Nb at 1.89 and 2.13 Å and 2 Li at 2.04 and 2.26 Å. The shortest Li–Nb distance is 3.04 Å, Li–Li 3.77 Å and Nb–Nb 3.77 Å.", "Formation energy: −2.730 eV per atom, from bcc Li (space group Im-3m), bcc Nb (space group Im-3m) and O₂ molecules.", "Magnetism: no moments survive from a start with parallel spins.", "Band gap (rev-vdW-DF2): 3.49 eV, indirect, from a point near k = (0, 0, 0.43) to a point near k = (0.22, 0.39, 1). The least direct gap is 3.54 eV, at Γ. Here k is in the reciprocal axes of the conventional cell."]}, "run_times": {"this_calculation": ["VASP, rev-vdW-DF2 single point, 2 runs (10 atoms): 57 s (4×4×4 k-mesh, spin-polarised, light settings) and 60 s (6×6×6 k-mesh) on 16 vCPUs.", "The learned potential PET-OMat, finite-difference Hessian to precondition DFT's relaxation (10 atoms): 11 s on 4 vCPUs (Intel Xeon).", "VASP, rev-vdW-DF2 relaxation (10 atoms, 4×4×4 k-mesh, 3 steps): 74 s on 16 vCPUs (AMD EPYC).", "VASP, rev-vdW-DF2 single point with band energies (10 atoms, 108 k-points, bands at 96 k-points): 80 s on 16 vCPUs (AMD EPYC).", "Together these used 73 vCPU-minutes."]}}